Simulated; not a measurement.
{"formula": "Mg3Rh2Pt", "space_group": "Cmmm", "property": "Bader charges", "method": {"name": "r²SCAN, with Bader's analysis of the density", "program": "our DFT code", "known_error": "In our tests on over 100 crystals, our DFT code's and VASP's mean charges of an element differed by 0.01 e in the median, and by about 0.3 e at most, in perchlorates, where our DFT code's match a calculation with all the electrons."}, "notes": ["A Bader charge is not an oxidation state: in a salt it's usually smaller, and in an alloy it also counts how the atoms share the space.", "Our own script averages the atoms' charges, and gives any maximum of the density on a bond between two like atoms of a non-metal or metalloid to those atoms.", "Electrons between the atoms, as in an electride, count as an atom's unless the density has a maximum there.", "The values leave out spin–orbit coupling."], "values": {"mean_charges_e": {"Mg": 1.6, "Rh": -1.52, "Pt": -1.77}, "mean_basin_volumes_Å3": {"Mg": 5.1, "Rh": 24.1, "Pt": 26.1}}, "structure": {"cell": {"a": 4.367, "b": 13.097, "c": 3.13}, "sites": [["Mg", "2a", 0, 0, 0], ["Mg", "4i", 0, 0.331, 0], ["Rh", "4j", 0, 0.1658, 0.5], ["Pt", "2c", 0.5, 0, 0.5]], "relaxed_in": "r²SCAN", "starting_structure": "a calculated one from the Alexandria database"}, "ground_state": {"method": "r²SCAN", "program": "our DFT code", "energy_above_hull_meV_per_atom": 11, "magnetic_order": "none"}, "notes_on_the_results": {"notes": ["The remaining notes are on the crystal's structure and ground state.", "The crystal lies 11 meV per atom above another structure of this formula, one built by analogy with a form of Rh₂PtZn₃, in space group P-3m1."]}, "run_times": {"this_property": ["Our DFT code, r²SCAN single point with Bader charges (6 atoms, 972 k-points): 17 s on 4 vCPUs (AMD EPYC)."]}}